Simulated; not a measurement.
{"formula": "CdZn2Te3", "space_group": "Cc", "property": "lattice thermal conductivity", "of": {"temperature_K": 300}, "method": {"name": "the phonons' Boltzmann equation with three-phonon, four-phonon and isotope scattering, and wave-like tunnelling between branches, on forces from r²SCAN+rVV10", "program": "The DFT code, phono3py 4.13 and FourPhonon 1.3, with our own scripts for the force constants", "known_error": "In our test of r²SCAN near 300 K on 44 crystals that are bonded in three dimensions, it lay typically 13% above single crystals' measured values and 50% above polycrystals', and one in ten was off by a factor of 2."}, "notes": ["Cd and Zn are ordered here on sites with like surroundings, over which a real sample may mix them at random. The conductivity is the ordered model's. Scattering by disorder is left out, so the disordered alloy's may be several times lower, above all where it mixes unlike masses.", "The conductivity is a mean over directions, for the perfect lattice as it is at 0 K, whether or not that survives to this temperature.", "The force constants were fitted to the forces in 142 randomly displaced supercells, with Born charges found by perturbation theory with r²SCAN.", "The strongest bonds set the cubic forces' share, which says little of a loosely held atom.", "The carriers' medians are weighted by the heat that each mode carries, and that of the free path needn't be the product of the other two. These medians follow whichever modes still carry the heat, so more scattering can raise them.", "Branches are counted from the lowest at each wavevector.", "The phonons' mesh has 810 wavevectors, and a listed mode's share of the heat is that of all its equivalent wavevectors together. The modes nearest Γ also stand for the longer waves that the mesh misses, so their shares, and those of the lowest frequencies, depend on the mesh. The four-phonon rates are sampled at random, so the lifetime and share of a mode that is scattered mostly that way can be far off.", "Tunnelling between branches is in the conductivity, and is left out of the shares of the heat and of the medians.", "The grains' walls are taken to scatter every phonon. The values by axis within one grain have the bulk crystal's tunnelling.", "An element's sites are numbered in the order in which the structure lists them.", "Wavevectors q are in the reciprocal axes of the conventional cell.", "The values leave out spin–orbit coupling.", "The remaining notes are on the crystal's structure and ground state.", "The gap in r²SCAN+rVV10 is typically 20 to 30% too narrow, by our tests.", "With spin–orbit coupling a gap in r²SCAN+rVV10 is usually too narrow, so it needn't be nearer the real one than the gap without."], "structure": {"cell": {"a": 7.614, "b": 13.23, "c": 7.596, "beta": 109.18}, "sites": [["Cd", "4a", 0, 0.086, 0], ["Zn", "4a", 0.0006, 0.4169, 0.0019], ["Zn", "4a", 0.0008, 0.2542, 0.5026], ["Te", "4a", 0.1092, 0.4183, 0.3699], ["Te", "4a", 0.133, 0.2598, 0.8716], ["Te", "4a", 0.1357, 0.0927, 0.3904]], "relaxed_in": "r²SCAN+rVV10", "starting_structure": "a calculated one from the Alexandria database"}, "values": {"conductivity_W_per_m_K": 5.9, "conductivity_by_axis_W_per_m_K": {"a": 6.2, "b": 5.5, "c": 5.9}, "isotopically_pure_conductivity_W_per_m_K": 6.0, "conductivity_in_100_nm_grains_W_per_m_K": 2.5, "conductivity_by_axis_within_one_100_nm_grain_W_per_m_K": {"a": 2.6, "b": 2.3, "c": 2.6}, "frequency_below_which_heat_is_carried_in_100_nm_grains_cm-1": {"50%": 39, "90%": 94}, "percent_of_heat_by_the_lowest_three_branches_in_100_nm_grains": 50, "lattice_thermal_diffusivity_mm2_per_s": 4.4, "isochoric_heat_capacity_MJ_per_m3_K": 1.33, "heat_carriers": {"median_free_path_nm": 180, "median_speed_km_per_s": 1.9, "median_lifetime_ps": 93, "percent_of_heat_capacity_that_carries_half_the_heat": 0.57}, "frequency_below_which_heat_is_carried_cm-1": {"50%": 26, "90%": 72}, "percent_of_heat_by_frequency_cm-1": {"0 to 20": 32, "20 to 30": 31, "30 to 40": 14, "40 to 50": 5, "50 to 60": 4, "60 to 70": 3, "70 to 80": 3, "80 to 90": 2, "90 to 100": 2, "over 100": 3}, "percent_of_heat_by_branch": {"1": 30, "2": 25, "3": 21, "4": 3, "5": 2, "6": 1, "7 to 36": 19}, "modes_that_carry_the_most_heat": [{"branch": 3, "at": "q = (0, 1/5, 0)", "equivalent_wavevectors": 2, "frequency_cm-1": 19, "speed_km_per_s": 3.6, "lifetime_ps": 240, "percent_of_heat": 3.0}, {"branch": 3, "at": "q = (0, 1/5, 1/9)", "equivalent_wavevectors": 4, "frequency_cm-1": 26, "speed_km_per_s": 3.5, "lifetime_ps": 140, "percent_of_heat": 2.7}, {"branch": 3, "at": "q = (1/9, 1/5, 0)", "equivalent_wavevectors": 4, "frequency_cm-1": 26, "speed_km_per_s": 3.5, "lifetime_ps": 130, "percent_of_heat": 2.5}, {"branch": 3, "at": "q = (1/9, 0, 0)", "equivalent_wavevectors": 2, "frequency_cm-1": 21, "speed_km_per_s": 3.9, "lifetime_ps": 170, "percent_of_heat": 2.4}, {"branch": 3, "at": "q = (1/9, 0, −1/9)", "equivalent_wavevectors": 2, "frequency_cm-1": 20, "speed_km_per_s": 3.3, "lifetime_ps": 210, "percent_of_heat": 2.1}, {"branch": 3, "at": "q = (0, 0, 1/9)", "equivalent_wavevectors": 2, "frequency_cm-1": 21, "speed_km_per_s": 3.9, "lifetime_ps": 150, "percent_of_heat": 2.0}, {"branch": 1, "at": "q = (0, 1/5, 1/9)", "equivalent_wavevectors": 4, "frequency_cm-1": 12, "speed_km_per_s": 2.0, "lifetime_ps": 310, "percent_of_heat": 1.9}, {"branch": 1, "at": "q = (1/9, 1/5, 0)", "equivalent_wavevectors": 4, "frequency_cm-1": 12, "speed_km_per_s": 2.1, "lifetime_ps": 290, "percent_of_heat": 1.9}], "heat_capacity_weighted_anharmonic_linewidth_percent_of_frequency": 1.3, "cubic_forces_at_classical_thermal_displacements_percent_of_harmonic": 22, "four_phonon_percent_of_heat_carrying_phonons_scattering": 18, "tunnelling_percent_of_conductivity": 2}, "ground_state": {"method": "r²SCAN+rVV10", "program": "dft", "energy_above_hull_meV_per_atom": 5, "magnetic_order": "none"}, "notes_on_the_results": {"notes": ["The conductivity would be 25% higher without four-phonon scattering, and unchanged in the relaxation-time approximation.", "Our own correction for the longest sound waves, which phono3py's mesh samples poorly, gives 14% of the conductivity.", "Tunnelling isn't calculated again for the mean values without four-phonon scattering, with one isotope of each element and in grains, but is held at 0.12 W/(m K).", "By the fitted force constants, the lowest optical mode at Γ is 35 cm⁻¹, moving the atoms mostly along b, with 53% of its kinetic energy on Te (23% on Te3 and 17% on Te2), 30% on Cd and 17% on Zn; and the lowest mode of the waves that double the cell, at q = (0, 0, 1/2), is 30 cm⁻¹, moving the atoms mostly along a, with 56% of its kinetic energy on Te (20% on Te3 and 18% on Te1), 26% on Cd and 18% on Zn. Under 40 cm⁻¹ the fit can be off by tens of cm⁻¹, and can hide a weak instability.", "A separate calculation of its harmonic spectrum, by frozen waves, found no imaginary mode at its own wavevectors."]}, "run_times": {"this_property": ["Drawing of randomly displaced supercells: 1 s on 4 vCPUs (AMD EPYC).", "r²SCAN+rVV10 single point, 146 runs: from 10 s (36 atoms, 6 k-points) to 57 s (60 atoms, 12 k-points) on 16 vCPUs (AMD EPYC), summing to 59 min.", "r²SCAN DFPT permittivity and Born charges with their ground state (12 atoms, 36 k-points, 135-point k-mesh for the density and further k-points of its own for the field's response): 4.3 min on 16 vCPUs (AMD EPYC).", "phono3py and FourPhonon, phonon Boltzmann transport with three-phonon scattering and randomly sampled four-phonon processes, after a fit of force constants to given forces (12 atoms, 810 three-phonon q-points): 6.9 min on 16 vCPUs (Intel Xeon).", "Together these used 19 vCPU-hours."]}}